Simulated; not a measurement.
{"formula": "Bi2O3", "space_group": "P-42_1c", "property": "point defect", "of": {"defect": "Ni on Bi's site"}, "method": {"name": "r²SCAN supercell at one k-point, searched from several starting structures in PBEsol, corrected for its size, and set against HSE06's band edges", "program": "VASP 6.6.1, with our DFT code for the band edges and the permittivity, and pydefect 0.10.1 for the correction", "known_error": "Twenty-nine levels of Ti to Cu, nearly all in tetrahedral semiconductors, were 0.2 eV from measured ones on average, but both in gaps of over 3.5 eV were 0.8 too high; formation energies were 0.5 eV off for Schottky and Frenkel pairs, nearly all in halides, and a like calculation of neutral oxygen vacancies was 0.8 eV off."}, "notes": ["Charges from +3 to −3 were calculated, in a supercell of 60 atoms whose images lie 9.7 Å apart. There, at one mean-value k-point, away from Γ, VASP relaxed 41 defect structures with PBEsol, and then, with r²SCAN, the best at each charge that the defect held. A relaxation stops, often at its first step in the second functional, once it is predicted to gain under 4 meV more in the first or 8 meV in the second, and that gain is counted. One that runs out of steps may have up to 50 meV left. The size correction (after Kumagai and Oba) uses a static permittivity of 19 to 42 by axis.", "The band edges are HSE06's, by our DFT code, 2.7 eV apart. Aligned by the mean electrostatic potential, HSE06's valence-band top lies 0.48 eV below r²SCAN's, and its conduction-band bottom 0.14 eV above r²SCAN's, whose gap is 2.05 eV with the supercell's settings. These values leave out spin–orbit coupling, which narrows the ground state's gap by 0.17 eV. Unless it is said below, a deep level stays put while those edges move, so its depth changes by that edge's shift.", "Only the nearest neighbours are listed, so longer bonds may be left out.", "The remaining notes are on the crystal's structure and ground state.", "A real form can lie above another if it is made at high pressure or temperature. DFT can also misrank two forms, as r²SCAN puts rutile above anatase, and hcp Co above bcc.", "With spin–orbit coupling a gap in r²SCAN is usually too narrow, so it needn't be nearer the real one than the gap without."], "caution": "Some of these results are doubtful; see the notes after them.", "values": {"stable_charges": null, "transition_levels": null, "formation_energy_with_fermi_level_at_valence_band_top_eV": null, "formation_energy_with_fermi_level_in_mid_gap_eV": null}, "structure": {"cell": {"a": 7.851, "c": 5.637}, "sites": [["Bi", "8e", 0.0271, 0.2586, 0.243], ["O", "4d", 0, 0.5, 0.4018], ["O", "8e", 0.1794, 0.2111, 0.5467]], "relaxed_in": "r²SCAN", "starting_structure": "a measured one from the Crystallography Open Database"}, "ground_state": {"method": "r²SCAN", "program": "our DFT code", "energy_above_hull_meV_per_atom": 8, "magnetic_order": "none"}, "notes_on_the_results": {"notes": ["The defect's levels aren't settled, since at a charge of +3 the whole cell rearranged. Started from the same rearrangement, the perfect supercell gains nothing that matters in PBEsol, so the rearrangement is the defect's own, and reaches too far for this cell.", "The study goes on without counting those runs of the defect, so none of the numbers below is settled. As the Fermi level rises through the gap, the defect's charge goes from +3 to +1, then 0, then −1. (+3/+1) lies 0.46 eV above the valence-band top and 2.21 eV below the conduction-band bottom. It takes more than one electron at once, but there the charge +2 lies 0.02 eV higher, so near that a negative U isn't shown. (+1/0) lies 0.66 eV above the valence-band top and 2.02 eV below the conduction-band bottom. (0/−1) lies 1.34 eV above the valence-band top and 1.34 eV below the conduction-band bottom. But one of the defect's orbitals is on the border between those that move with their band edge and those that don't, which leaves its level (+3/+1) unsettled.", "At a charge of −1, with two unpaired electrons and 85% of the atoms' spin on one Ni, it has 4 O at 1.93 to 2.02 Å, where Bi had 4 O at 2.11 to 2.38 Å, and lies 0.3 Å off the site. At a charge of 0, with three unpaired electrons and 66% of the atoms' spin on one Ni, it has 4 O at 1.87 to 1.90 Å, where Bi had 4 O at 2.11 to 2.38 Å, and lies 0.5 Å off the site, and one O atom has moved 0.8 Å towards the defect's site. At a charge of +1, with two unpaired electrons and 63% of the atoms' spin on one Ni, it has 4 O at 1.82 to 1.86 Å, where Bi had 4 O at 2.11 to 2.38 Å, and lies 0.4 Å off the site, and one O atom has moved 0.8 Å towards the defect's site. At a charge of +3, it has 4 O at 1.79 to 1.85 Å, where Bi had 4 O at 2.11 to 2.38 Å, and lies 0.5 Å off the site, and 2 O atoms have moved 0.6 to 0.8 Å off their sites.", "Formation energy, not settled: 1.78 eV with the Fermi level in mid-gap (0.20 eV at the valence-band top and 0.44 eV at the conduction-band bottom), under the conditions of growth that favour the defect most, with chemical potentials, counted from the elements at 0 K, of −1.23 eV for Ni and −1.54 eV for Bi, in equilibrium with O₂ gas at 1000 K and 1 bar and solid NiO from the Materials Project.", "At a charge of 0 the defect can capture an electron from the conduction-band bottom, which frees 1.34 eV. Its luminescence isn't settled, since its levels aren't, so these numbers are only for information. The atoms then move, by 6.2 amu^½ Å in mass-weighted distance, and give 0.81 eV to phonons, so the emission peaks at 0.52 eV. Of that relaxation, 0.28 eV is the correction for the cell's size, mostly for the ions' polarisation beyond it. The motion and its forces are only those within the cell. By the forces that set off that motion, the phonons' mean energy is 55 meV, and so the Huang–Rhys factor is 15. That makes the band 0.50 eV wide at half its height in the cold, and 0.56 eV at 300 K. The two states' parabolas cross 0.08 eV up, which is the classical barrier to capture without light. Any error in HSE06's gap passes into these energies.", "At a charge of +3 at least one starting structure didn't settle, or rearranged the whole cell, and is left out. Where Ni has a partly filled d or f shell, its levels are less sure, since r²SCAN misplaces such a shell.", "These further numbers aren't settled. Another state at a charge of +3 isn't counted, since the whole cell rearranged. If it is counted, then by r²SCAN's own states, at +3, +2, +1, 0, −1, −2 and −3, the uncounted state at a charge of +3 misses being stable by 0.69 eV.", "The remaining notes are on the crystal's structure and ground state.", "The crystal lies 8 meV per atom above another structure of this formula, a measured one (COD 1526458) in space group P2_1/c.", "Without spin–orbit coupling, a wide gap in r²SCAN of an oxide of Bi is typically within about 10% of the measured edge of absorption."]}, "run_times": {"this_property": ["Our DFT code, r²SCAN single point (20 atoms, 24 k-points): 14 s on 4 vCPUs (AMD EPYC).", "Our DFT code, HSE06 single point (20 atoms, 36 k-points): 66 s on 16 vCPUs (AMD EPYC).", "Our DFT code, r²SCAN single point with band energies (20 atoms, 54 k-points, bands at 4 k-points): 16 s on 4 vCPUs (AMD EPYC).", "Our DFT code, r²SCAN DFPT Γ-point phonons, permittivity and Born charges with their ground state (20 atoms, 48 k-points, further k-points of its own for the field's response): 80 s on 16 vCPUs (AMD EPYC).", "pydefect, finite-size charge corrections, 46 runs: 2 to 4 s each on 4 vCPUs, summing to 99 s.", "Its runs, timed or not, include those on the perfect crystal, and any on an element, but not those behind its hull of competing phases."]}}